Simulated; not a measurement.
{"formula": "CdNiF6", "space_group": "R-3", "property": "refractive index and optical absorption", "method": {"name": "r²SCAN+U by independent particles, moved to HSE06's gap, without excitons, local fields, phonons or spin–orbit coupling", "program": "dft"}, "notes": ["The onsets share the error of HSE06's gap. In our tests on eight compounds of Cr, Fe, Co or Ni without moments, HSE06's gap was always wider than the measured one, by 0.5 to 2.3 eV, about as much as it lay above plain r²SCAN's.", "Coordinates of k are in the reciprocal axes of the conventional cell.", "The remaining notes are on the crystal's structure and ground state.", "In a compound of low-spin Fe, Co or Ni without moments, the gap in r²SCAN+U can be too wide as well as too narrow."], "caution": "Some of these results are doubtful; see the notes after them.", "structure": {"cell": {"a": 4.962, "c": 13.792}, "sites": [["Cd", "3a", 0, 0, 0], ["Ni", "3b", 0, 0, 0.5], ["F", "18f", 0.0193, 0.3009, 0.4253]], "relaxed_in": "r²SCAN+U (U = 2.4 eV on Ni)", "starting_structure": "a calculated one, made by putting other elements into a structure from the Materials Project or the Crystallography Open Database and relaxing it with the learned potential PET-OMat"}, "values": {"refractive_index_at_long_wavelengths": 1.81, "electronic_permittivity": 3.29, "refractive_index_at_589_nm": 1.88, "refractive_index_at_589_nm_by_polarisation": {"across c": 1.87, "along c": 1.9}, "birefringence_at_long_wavelengths": 0.022, "birefringence_at_589_nm": 0.028, "abbe_number": 15, "onset_of_direct_absorption_at_1_per_μm_eV": 4.05, "onset_above_band_gap_eV": 0.08, "onset_of_direct_absorption_at_10_per_μm_eV": 4.2, "direct_absorption_at_589_nm_per_μm": 0, "efficiency_of_an_ideal_solar_cell_0.5_μm_thick_by_direct_absorption_percent": 0.0}, "ground_state": {"method": "r²SCAN+U", "program": "dft", "energy_above_hull_meV_per_atom": 0, "magnetic_order": "none"}, "notes_on_the_results": {"notes": ["The shift to HSE06's gap, of 1.55 eV, is probably set by d or f levels. It would then be false for the other transitions, and this spectrum far from the real one.", "Every transition is moved up by 1.55 eV, which makes the least direct gap 3.97 eV, as in HSE06. That is also its band gap.", "The transition across r²SCAN+U's least direct gap, at the zone-boundary point k = (0, 0.5, 1), is forbidden or nearly so: its Kane energy 2|p|²/m is under 0.01 eV. The first transition at that point whose mean Kane energy is 1 eV or more lies 2.88 eV higher.", "The polarisations' onsets lie close together: their spread, from where one reaches 1 per μm to where all do, is 0.03 eV.", "Up to 11 eV, the mean ε₂, smoothed by 0.1 eV, has peaks of 5.5 at 4.5 eV, 4.1 at 5.1 eV, 6.0 at 6.6 eV and 1.1 at 9.7 eV.", "If this gap lies between the filled and the empty d levels of Ni, HSE06 may overstate it, since in pyrite it sets such levels over 1 eV farther apart than GW does (Zhang and Jiang, 2021, Front. Chem. 9, 747972). The onsets would then be too high, and the index too low."], "on_the_method": {"known_error": "In our test on pyrite, in which so large a shift was set by d levels, this method put the edge of absorption over 1 eV too high."}}, "run_times": {"this_property": ["HSE06 single point with band energies (8 atoms, 98 k-points, bands at 2 k-points): 7 s on 16 vCPUs (AMD EPYC 9R45).", "r²SCAN+U single point with independent-particle optics (8 atoms, 432 k-points, 68 bands, k·p interpolation between the k-points): 52 s on 4 vCPUs (Intel Xeon).", "r²SCAN+U single point with independent-particle optics (8 atoms, 432 k-points, 1 k-point for the optics, 17 empty bands): 34 s on 4 vCPUs (Intel Xeon).", "Together these used 7.6 vCPU-minutes."]}}